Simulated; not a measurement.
{"formula": "LaV2O6(IO3)", "space_group": "Pbcm", "property": "point defect", "of": {"defect": "interstitial V"}, "method": {"name": "r²SCAN supercell at one k-point, searched from several starting structures in PBEsol, relaxed in VASP, given its energies by single points in our DFT code, corrected for its size, and set against HSE06's band edges", "program": "VASP 6.6.1 for the supercells' structures, with our DFT code for their energies, our DFT code for the band edges and the permittivity, and pydefect 0.10.1 for the correction", "known_error": "This sort of defect wasn't checked systematically, but donors' levels deeper than 0.1 eV were 0.4 eV from measured ones on average, and anion vacancies' 0.6 eV; formation energies were 0.5 eV off for Schottky and Frenkel pairs, nearly all in halides, and a like calculation of neutral oxygen vacancies was 0.8 eV off. All those tests but the oxygen vacancies' had VASP's energies for the supercells, and not our DFT code's. The cells weren't relaxed again in our DFT code, which would usually change the energies only slightly. A capture's relaxation and emission peak are more sensitive to that."}, "notes": ["Charges from +5 to +1 were calculated, in a supercell of 104 atoms whose images lie 10.2 Å apart. There, at one mean-value k-point, away from Γ, VASP relaxed 28 defect structures with PBEsol, and then, with r²SCAN, the best at each charge that the defect held. A relaxation stops, often at its first step in the second functional, once it is predicted to gain under 4 meV more in the first or 8 meV in the second, and that gain is counted. One that runs out of steps may have up to 50 meV left. The size correction (after Kumagai and Oba) uses a static permittivity of 12 to 22 by axis.", "The remaining notes are on the crystal's structure and ground state.", "In our tests on thirteen oxides of pentavalent V, the gap in r²SCAN was from 13% narrower than the measured one to 30% wider, and more often wider."], "caution": "Some of these results are doubtful; see the notes after them.", "structure": {"cell": {"a": 7.105, "b": 14.63, "c": 7.285}, "sites": [["La", "4d", 0.1521, 0.0485, 0.25], ["V", "4c", 0.4726, 0.25, 0], ["V", "4d", 0.1789, 0.7711, 0.25], ["I", "4d", 0.2961, 0.4421, 0.25], ["O", "4c", 0.7442, 0.25, 0], ["O", "4d", 0.0095, 0.6951, 0.25], ["O", "4d", 0.0833, 0.8735, 0.25], ["O", "4d", 0.4619, 0.7768, 0.25], ["O", "4d", 0.4773, 0.9953, 0.25], ["O", "8e", 0.1761, 0.5082, 0.0718], ["O", "8e", 0.3404, 0.1591, 0.0416]], "relaxed_in": "r²SCAN", "starting_structure": "a measured one from the Crystallography Open Database"}, "values": {"host_band_gap_eV": 3.95, "stable_charges": [5, 4, 2, 1, 0], "further_charges_may_be_stable": true, "transition_levels": [{"charges": "+5/+4", "above_valence_band_eV": 1.35, "below_conduction_band_eV": 2.61}, {"charges": "+4/+2", "above_valence_band_eV": 2.01, "below_conduction_band_eV": 1.95}, {"charges": "+2/+1", "above_valence_band_eV": 2.32, "below_conduction_band_eV": 1.64}, {"charges": "+1/0", "above_valence_band_eV": null, "below_conduction_band_eV": null}], "formation_energy_with_fermi_level_at_valence_band_top_eV": {"+5": -4.51, "+4": -3.17, "+3": -0.98, "+2": 0.85, "+1": 3.16, "0": null}, "formation_energy_with_fermi_level_in_mid_gap_eV": 4.74, "growth_for_these_energies": {"chemical_potentials_from_elements_at_0_K_eV": {"V": -8.67}, "in_equilibrium_with": ["solid LaVO₄ from the Materials Project", "solid V₂O₅ from our own calculations"]}, "unpaired_electrons": {"+5": 0, "+4": 1, "+2": 1, "+1": 2}, "capture_of_a_carrier": {"charge_before": 3, "captures": "electron", "zero_phonon_line_eV": 2.13, "relaxation_energy_eV": 0.62, "mean_phonon_energy_meV": null, "huang_rhys_factor": null, "classical_barrier_to_nonradiative_capture_eV": null, "emission_peak_if_radiative_eV": 1.51, "emission_width_at_300_K_eV": 0.49}}, "ground_state": {"method": "r²SCAN", "program": "our DFT code", "energy_above_hull_meV_per_atom": 0, "magnetic_order": "none"}, "notes_on_the_results": {"notes": ["Aligned by the mean electrostatic potential, HSE06's valence-band top lies 0.61 eV below r²SCAN's, and its conduction-band bottom 0.55 eV above r²SCAN's, whose gap is 2.80 eV with the supercell's settings. These values leave out spin–orbit coupling, which hardly changes the ground state's gap. Unless it is said below, a deep level stays put while those edges move, so its depth changes by that edge's shift.", "The formation energies and levels are from single points in our DFT code with r²SCAN, at the same k-point, on the structures that VASP relaxed: the perfect cell's and the defect's at charges of +5, +4, +3, +2 and +1. The elements' energies are our DFT code's too, as the chemical potentials are. The structures, the spins, the orbitals that decide which states count, the band masses and the relaxation that follows a capture are VASP's. So are r²SCAN's own gap and band edges above, and the energy by which the perfect crystal traps a carrier, which therefore compares only roughly with the energies here.", "The level (+4/+2) takes more than one electron at once (negative U), and there the charge +3 lies 0.18 eV higher. The level (+1/0) isn't given: a further electron may well be held like the one before it, but this method can't show how deeply. It isn't known whether the defect can turn negative.", "At a charge of +2, with one unpaired electron and 72% of the atoms' spin on one V, it has 4 O at 1.64 to 1.80 Å, and one O atom has moved 1.4 Å off its site. At a charge of +4, with one unpaired electron and 83% of the atoms' spin on one V, it has 4 O at 1.66 to 1.96 Å, and 2 O atoms have moved 0.6 to 0.7 Å off their sites. At a charge of +1, with two unpaired electrons and 79% of the atoms' spin on two V, it has 4 O at 1.64 to 1.81 Å, and one O atom has moved 1.4 Å off its site. At a charge of +5, it has 5 O at 1.63 to 1.94 Å, and one O atom has moved 0.9 Å towards it.", "By these energies the crystal can't form from I₂ and O₂ at 1000 K and 1 bar (−1.06 eV for I and −1.10 eV for O), so the growth that needs the least of those gases is taken, whether or not it is the best. From its element at 0 K, whatever else that would form, it costs 8.67 eV less.", "At a charge of +3 the defect can capture an electron from the conduction-band bottom, which frees 2.13 eV. The atoms then rearrange, by 21.0 amu^½ Å in mass-weighted distance, and give 0.62 eV to phonons, so the emission peaks at 1.51 eV. Of that relaxation, 0.16 eV is the correction for the cell's size, mostly for the ions' polarisation beyond it. The motion and its forces are only those within the cell. An atom moves by 1.5 Å or more, so that distance is too long if a like site lies nearer. By the forces that set off that motion, the phonons' mean energy is 55 meV, and so the Huang–Rhys factor is 11. That makes the band 0.43 eV wide at half its height in the cold, and 0.49 eV at 300 K. The two states' parabolas cross 0.91 eV up, which is the classical barrier to capture without light. Any error in HSE06's gap passes into these energies. This capture is at the level (+3/+2), 1.83 eV above the valence-band top and 2.13 eV below the conduction-band bottom. That isn't among the levels above, since the state at a charge of +3 misses being stable by 0.18 eV where it comes nearest. In that state, with two unpaired electrons and 69% of the atoms' spin on two V, it has 4 O at 1.67 to 1.97 Å, and 2 O atoms have moved 0.6 to 0.7 Å off their sites. One pair of parabolas doesn't describe so long a move, so the phonons' energy, the Huang–Rhys factor and the barrier can't be trusted. This isn't the light of a transition within V's own d or f shells, which wasn't calculated. The electron is taken from its band's edge, though by this method it first traps itself in this crystal, by 0.63 eV, which would lower the zero-phonon line by as much. In our tests in GaN, this method's emission peaks were 0.15 to 0.9 eV too low.", "Where V has a partly filled d or f shell, its levels are less sure, since r²SCAN misplaces such a shell. At a charge of +5 the correction for the cell's size is 2.3 eV. It takes the charge as a point, and hasn't been tested here at so high a charge, so what rests on that state is less sure than usual.", "These numbers aren't settled, and are only for information. With the Fermi level at the valence-band top, the formation energy came out at 6.96 eV or less at a charge of 0. A bound isn't a run's energy, but that of the next charge with a weakly bound carrier added.", "With the Fermi level less than 0.90 eV above the valence-band top its energy is below zero, so it would form until it had pushed the Fermi level back.", "The size correction reaches 2.3 eV, so the energy at a charge of +5 and +4 is less sure. Only its likeliest places were calculated, so a lower one may have been missed. Only the nearest neighbours are listed, so longer bonds may be left out. In such a compound of V, HSE06's gap may be too wide as well as too narrow, and the levels' depths err with it. The edges' error also passes into the formation energies of charged states, and of those with a shallow or localised carrier."]}, "run_times": {"this_property": ["Our DFT code, r²SCAN single point (52 atoms, 18 k-points): 28 s on 4 vCPUs (AMD EPYC).", "Our DFT code, HSE06 single point with band energies (52 atoms, 18 k-points, bands at 1 k-point): 7.7 min on 32 vCPUs (AMD EPYC).", "Our DFT code, r²SCAN single point with band energies (52 atoms, 24 k-points, bands at 4 k-points): 16 s on 16 vCPUs (AMD EPYC).", "Our DFT code, r²SCAN DFPT Γ-point phonons, permittivity and Born charges with their ground state (52 atoms, 24 k-points, further k-points of its own for the field's response): 6.4 min on 16 vCPUs (AMD EPYC).", "pydefect, finite-size charge corrections, 38 runs: 2 to 4 s each on 4 vCPUs, summing to 1.7 min.", "Our DFT code, r²SCAN single point, 6 runs (1 k-point): from 61 s (104 atoms) to 5.8 min (105 atoms, spin-polarised, charged cell) on 4 vCPUs (Intel Xeon), summing to 19 min.", "Its runs, timed or not, include those on the perfect crystal, and any on an element, but not those behind its hull of competing phases."]}}